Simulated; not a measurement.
{"formula": "Ca(BF4)2", "space_group": "R-3", "property": "Bader charges", "method": {"name": "r²SCAN+rVV10, with Bader's analysis of the density", "program": "our DFT code", "known_error": "In our tests on over 100 crystals, our DFT code's and VASP's mean charges of an element differed by 0.01 e in the median, and by about 0.3 e at most, in perchlorates, where our DFT code's match a calculation with all the electrons."}, "notes": ["A Bader charge is not an oxidation state: in a salt it's usually smaller, and in an alloy it also counts how the atoms share the space.", "Our own script averages the atoms' charges, and gives any maximum of the density on a bond between two like atoms of a non-metal or metalloid to those atoms.", "The remaining notes are on the crystal's structure and ground state.", "The gap of a halide in r²SCAN+rVV10 is typically 25 to 35% too narrow, by our tests."], "caution": "The crystal's structure or ground state is in some doubt; see the notes after the results.", "values": {"mean_charges_e": {"Ca": 1.77, "B": 2.53, "F": -0.85}, "mean_basin_volumes_Å3": {"Ca": 11.8, "B": 1.0, "F": 13.5}}, "structure": {"cell": {"a": 6.226, "c": 10.887}, "sites": [["Ca", "3a", 0, 0, 0], ["B", "6c", 0, 0, 0.3424], ["F", "6c", 0, 0, 0.2122], ["F", "18f", 0.0742, 0.2388, 0.6151]], "relaxed_in": "r²SCAN+rVV10", "starting_structure": "a calculated one from the Alexandria database"}, "ground_state": {"method": "r²SCAN+rVV10", "program": "our DFT code", "energy_above_hull_meV_per_atom": 22, "magnetic_order": "none"}, "notes_on_the_results": {"notes": ["The remaining notes are on the crystal's structure and ground state.", "The crystal's relaxation began in space group P-1 with 11 atoms in the primitive cell, and ended within 0.03 Å of the higher symmetry of space group R-3.", "The crystal's strongest bonds, judged by their lengths, formed layers before its relaxation, and now form a three-dimensional network.", "The crystal lies 22 meV per atom above another structure of this formula, in space group Pbca."]}, "run_times": {"this_property": ["Our DFT code, r²SCAN+rVV10 single point with Bader charges (11 atoms, 324 k-points): 9 s on 16 vCPUs (Intel Xeon)."]}}